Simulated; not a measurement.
{"formula": "Cr2FeIr", "space_group": "Pmmm", "property": "magnetocrystalline anisotropy and orbital moments", "method": {"name": "r²SCAN with spin–orbit coupling, in the projected form, by second variation, summed by tetrahedra", "program": "dft", "known_error": "On 20 ferromagnetic metals in our tests, given their measured structures and orders, it had the measured easy direction for 16 and the anisotropy constant within a factor of two for 10, but another order can reverse its sign. r²SCAN has no unique form for spins that can tilt. On 60 random magnets with small cells, in the DFT code but with smearing, older PAW data and coarser k-meshes, the spin–orbit part in its multicollinear form, which we trust less, differed from the projected form's by a median of 21%, and had the other sign for 6. In the projected form, second variation came within 10% of self-consistent runs for 56 of the 58 of those that had both."}, "notes": ["The anisotropy field is 2K/M, the magnetic hardness is √(K/μ₀M²), and the bound on the energy product is for a coercivity as large as that field.", "With so heavy an element, second variation can be a third off a self-consistent result.", "The remaining notes are on the crystal's structure and ground state.", "r²SCAN puts the magnetic metals Cr, Fe and Co too low in energy beside many of their compounds, so one that has been made can seem unstable, most of all where that element is among its competing phases.", "r²SCAN can give a metal moments that are too large, or that the real one lacks, and can choose the wrong order.", "r²SCAN's large moments on Cr made several metals' volumes over 5% too large in our tests."], "structure": {"cell": {"a": 3.508, "b": 3.826, "c": 4.001}, "sites": [["Cr", "1a", 0, 0, 0], ["Cr", "1f", 0.5, 0.5, 0], ["Fe", "1d", 0.5, 0, 0.5], ["Ir", "1g", 0, 0.5, 0.5]], "relaxed_in": "r²SCAN", "starting_structure": "a calculated one from the Alexandria database"}, "values": {"anisotropy_constant_MJ_per_m3": 12.4, "anisotropy_energy_meV_per_magnetic_atom": 1.4, "easy_axis": "a", "direction_is_clear_of_the_k_point_error": true, "anisotropy_field_T": 46, "magnetic_hardness_parameter": 5.77, "bound_on_the_energy_product_kJ_per_m3": 93, "spin_magnetisation_T": 0.68, "orbital_moments_μB": {"spins along a": {"Cr2": -0.005, "Cr1": 0.015, "Fe": 0.085, "Ir": 0.027}, "spins along c": {"Cr2": -0.018, "Cr1": 0.003, "Fe": 0.101, "Ir": 0.0}}}, "ground_state": {"method": "r²SCAN", "program": "dft", "energy_above_hull_meV_per_atom": 125, "magnetic_order": "ferrimagnetic"}, "notes_on_the_results": {"notes": ["In the calculated order, spins are opposed in all of the Cr1–Cr2 pairs at 2.60 Å and in all of the Cr1–Fe pairs at 2.66 Å. An element's sites are numbered as they come in the structure. The real crystal's pattern can be another.", "Spin–orbit coupling is added to the collinear state by second variation. In r²SCAN the spin moments within atomic spheres are Cr2 2.81, Cr1 −2.82, Fe 3.00, Ir 0.24 μB. The magnetic atoms are taken to be those of Cr2, Cr1 and Fe.", "The easiest direction is a. Spins along c cost 1.38 meV per magnetic atom more, and along b, the hardest, 1.39. The barrier between the first two is K = 12.39 MJ/m³, to within about 0.48 from the k-points and how they are summed.", "In meV per magnetic atom, the energy along c less that along a is made of +1.37 from spin–orbit coupling in second variation with smearing, +0.06 from removing the smearing and −0.05 from the dipolar fields between the atoms (without a sample's shape). Half the change in each element's spin–orbit energy is Cr +0.06, Fe −0.06, Ir +1.40. That splits what two elements cause together equally between them, and would add up to the first part if second order were exact.", "Orbital moments are means over a site's atoms, projected on orthogonalised (Löwdin) atomic orbitals, in second variation, and positive where parallel to the atom's spin.", "The dipolar part is summed over the spin density of the run without spin–orbit coupling. It leaves out each atom's field on itself, taking an atom to be all the points that lie nearest to it.", "In its projected form, r²SCAN sees the spin density only along the direction that is being tested, so a tilt of the spins away from that direction has no exchange field.", "The finest k-mesh has 5,488 points. The directions' energies are summed on it by tetrahedra, which have no smearing but converge more slowly with the k-mesh. The density, the spin and orbital moments and the elements' shares have a Gaussian smearing of 0.1 eV. The PAW data and the cutoff, of 627 eV, are the defaults of the DFT code.", "The anisotropy is for 0 K, and includes the dipolar energy. We haven't tested the orbital moments against measurements. The anisotropy belongs to the distorted crystal, and can be quite different in space group P4/mmm, with which the relaxation began.", "The remaining notes are on the crystal's structure and ground state.", "The crystal's relaxation began in space group P4/mmm with 4 atoms in the primitive cell, and didn't keep that symmetry."]}, "run_times": {"this_property": ["r²SCAN single point (4 atoms, 686 k-points, spin-polarised): 17 s on 4 vCPUs (Intel Xeon).", "NumPy and SciPy, dipolar sum over the spin density: 2 s on 4 vCPUs (Intel Xeon).", "r²SCAN single point with force-theorem magnetic anisotropy, continued from the converged state (4 atoms, 686 k-points, 5,488-point k-mesh for the non-self-consistent bands, spin-polarised): 2.0 min on 4 vCPUs (Intel Xeon).", "Together these used 9.4 vCPU-minutes."]}}